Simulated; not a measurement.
{"formula": "BaSr3Mg8", "space_group": "P3m1", "property": "Bader charges", "method": {"name": "r²SCAN, with Bader's analysis of the density", "program": "our DFT code", "known_error": "In our tests on over 100 crystals, our DFT code's and VASP's mean charges of an element differed by 0.01 e in the median, and by about 0.3 e at most, in perchlorates, where our DFT code's match a calculation with all the electrons."}, "notes": ["Sites are numbered by element in the order of the structure's list, and are given only where an element's atoms differ by 0.05 e or more.", "A Bader charge is not an oxidation state: in a salt it's usually smaller, and in an alloy it also counts how the atoms share the space.", "Our own script averages the atoms' charges, and gives any maximum of the density on a bond between two like atoms of a non-metal or metalloid to those atoms.", "Electrons between the atoms, as in an electride, count as an atom's unless the density has a maximum there."], "values": {"mean_charges_e": {"Ba": 0.9, "Sr": 1.18, "Mg": -0.55}, "charges_of_unlike_sites_e": {"Mg1": -0.8, "Mg2": -0.6, "Mg3": -0.5, "Mg4": -0.51}, "mean_basin_volumes_Å3": {"Ba": 33.8, "Sr": 25.0, "Mg": 34.5}}, "structure": {"cell": {"a": 6.514, "c": 10.475}, "sites": [["Ba", "1a", 0, 0, 0], ["Sr", "1a", 0, 0, 0.3843], ["Sr", "1b", "1/3", "2/3", 0.5025], ["Sr", "1b", "1/3", "2/3", 0.8808], ["Mg", "1c", "2/3", "1/3", 0.441], ["Mg", "1c", "2/3", "1/3", 0.9417], ["Mg", "3d", 0.5015, 0.4985, 0.1942], ["Mg", "3d", 0.8308, 0.1692, 0.6887]], "relaxed_in": "r²SCAN", "starting_structure": "a calculated one from the Alexandria database"}, "ground_state": {"method": "r²SCAN", "program": "our DFT code", "energy_above_hull_meV_per_atom": 4, "magnetic_order": "none"}, "run_times": {"this_property": ["Our DFT code, r²SCAN single point with Bader charges (12 atoms, 288 k-points): 37 s on 4 vCPUs (AMD EPYC)."]}}